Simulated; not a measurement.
{"formula": "La3GdO", "space_group": "Pm-3m", "property": "Mössbauer parameters", "of": {"nucleus": "155Gd"}, "method": {"name": "r²SCAN+rVV10", "program": "dft", "known_error": "In our tests its isomer shifts missed 17 measured ones by 0.02 mm/s on average, of a range of 0.7."}, "notes": ["The parameters are for atoms at rest. Velocities are for the γ ray of 86.5 keV.", "The isomer shift is against a source in SmPd₃, from the density at the nucleus by a straight line that is fitted to the measured shifts of 17 sites. Thirteen of those sites are in closely related silicides, and none is in an oxide. In our tests on three metals, Vzz was 0.4 to 1.6 times the measured one.", "Spin–orbit coupling is left out, which can move the gradients at and beside Gd. In our tests it moved some heavy elements' by next to nothing, and Bi's in Bi₂Se₃ by over half.", "The line was fitted to shifts from +0.02 to +0.7 mm/s, so one outside that range may be further off."], "caution": "Some of these results are doubtful; see the notes after them.", "values": {"sites": {"Gd": {"isomer_shift_mm_per_s": -0.01, "quadrupole_coupling_mm_per_s": null}}}, "structure": {"cell": {"a": 5.173}, "sites": [["La", "3c", 0, 0.5, 0.5], ["Gd", "1a", 0, 0, 0], ["O", "1b", 0.5, 0.5, 0.5]], "relaxed_in": "r²SCAN+rVV10", "starting_structure": "a calculated one from the Alexandria database"}, "ground_state": {"method": "r²SCAN+rVV10", "program": "dft", "energy_above_hull_meV_per_atom": 0, "magnetic_order": "antiferromagnetic"}, "notes_on_the_results": {"notes": ["At Gd the quadrupole coupling comes out as 0.40 mm/s in size. That isn't given as a value, since a coarser mesh of k-points changes it by 0.11 mm/s.", "No hyperfine field is given, since in our tests at Eu and Gd its contact part was 3 to 8 times the whole measured field.", "The structure's symmetry would allow no gradient at Gd, but the magnetic order, or a distortion too slight to be shown, breaks that symmetry.", "The remaining notes are on the crystal's structure and ground state.", "In its magnetic order, a distortion strains the crystal by up to 0.3%, which is averaged out in the structure that is given.", "r²SCAN+rVV10 can choose the wrong magnetic order in a metal."]}, "run_times": {"this_property": ["r²SCAN+rVV10 single point with electric field gradients, 2 runs (10 atoms, spin-polarised): 35 s (648 k-points) and 44 s (1,408 k-points) on 16 vCPUs (AMD EPYC)."]}}